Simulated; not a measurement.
{"formula": "Y2S3", "space_group": "Pnma", "property": "point defect", "of": {"defect": "O on S's site", "site": ["S", "4c", 0.273, 0.25, 0.1949]}, "method": {"name": "r²SCAN supercell at one k-point, searched from several starting structures in PBEsol, corrected for its size, and set against HSE06's band edges", "program": "VASP 6.6.1, with our DFT code for the band edges and the permittivity, and pydefect 0.10.1 for the correction"}, "notes": ["O₂ is taken as no richer than at 1000 K and 1 bar, and all else is at 0 K.", "An electron that might trap itself beside it wasn't sought. Only the nearest neighbours are listed, so longer bonds may be left out.", "The remaining notes are on the crystal's structure and ground state.", "A real form can lie above another if it is made at high pressure or temperature. DFT can also misrank two forms, as r²SCAN puts rutile above anatase, and hcp Co above bcc."], "caution": "The crystal's structure or ground state is in some doubt; see the notes after the results.", "structure": {"cell": {"a": 10.638, "b": 3.872, "c": 10.512}, "sites": [["Y", "4c", 0.0099, 0.25, 0.1869], ["Y", "4c", 0.1916, 0.25, 0.5046], ["S", "4c", 0.1188, 0.25, 0.9445], ["S", "4c", 0.273, 0.25, 0.1949], ["S", "4c", 0.4535, 0.25, 0.8729]], "relaxed_in": "r²SCAN", "starting_structure": "a calculated one from the Materials Project"}, "values": {"host_band_gap_eV": 1.45, "stable_charges": [0], "transition_levels": [], "formation_energy_with_fermi_level_at_valence_band_top_eV": {"+2": 1.23, "0": 1.22}, "formation_energy_with_fermi_level_in_mid_gap_eV": 1.22, "growth_for_these_energies": {"favours_the_defect": "most", "chemical_potentials_from_elements_at_0_K_eV": {"O": -2.88, "S": -0.07}, "in_equilibrium_with": ["solid Y₂O₂S from the Materials Project"]}}, "ground_state": {"method": "r²SCAN", "program": "our DFT code", "energy_above_hull_meV_per_atom": 17, "magnetic_order": "none"}, "notes_on_the_results": {"notes": ["Charges from +2 to −2 were calculated, in a supercell of 60 atoms whose images lie 10.5 Å apart. There, at one mean-value k-point, away from Γ, VASP relaxed 19 defect structures with PBEsol, and then, with r²SCAN, the best at each charge that the defect held. A relaxation stops, often at its first step in the second functional, once it is predicted to gain under 4 meV more in the first or 8 meV in the second, and that gain is counted. One that runs out of steps may have up to 50 meV left. The size correction (after Kumagai and Oba) uses a static permittivity of 16.5 to 18.2 by axis. Of three sites it is on the one that is lowest at a charge of 0, by 0.03 and 0.45 eV in PBEsol. Its other charges were started only there, and on another site its levels may differ.", "Aligned by the mean electrostatic potential, HSE06's valence-band top lies 0.37 eV below r²SCAN's, and its conduction-band bottom 0.08 eV above r²SCAN's, whose gap is 1.00 eV with the supercell's settings. Unless it is said below, a deep level stays put while those edges move, so its depth changes by that edge's shift.", "The defect is neutral at every Fermi level, with no level in the gap. No positive state was found to be stable in the gap (though the crossing (+2/0) lies only 0.01 eV inside the valence band).", "At a charge of 0, it has 3 Y at 2.21 Å and 1 S at 3.02 Å, where S had 5 Y at 2.80 to 3.37 Å and 1 S at 3.10 Å (of which 2 Y are now 3.81 to 4.18 Å away), and lies 0.8 Å off the site.", "At a charge of +2 it or the atoms near it can rearrange, but the best such structure that was found misses being stable by 0.01 eV where it comes nearest: it has 1 S at 1.74 Å and 3 Y at 2.30 to 2.64 Å, where S had 5 Y at 2.80 to 3.37 Å and 1 S at 3.10 Å (of which 2 Y are now 4.32 to 4.53 Å away), and lies 1.4 Å off the site.", "The remaining notes are on the crystal's structure and ground state.", "The crystal lies 17 meV per atom above another structure of this formula, one built by analogy with a form of Tm₂S₃, in space group Ia-3.", "Another structure of this formula, a measured one (COD 4030479) in space group P2_1/m, lies 7 meV per atom below the crystal.", "At its size, the gap in r²SCAN is typically 20 to 40% too narrow, by our tests, and can be under half the real one."], "on_the_method": {"known_error": "This sort of defect wasn't checked systematically, but donors' levels deeper than 0.1 eV were 0.4 eV from measured ones on average, and anion vacancies' 0.6 eV; formation energies were 0.5 eV off for Schottky and Frenkel pairs, nearly all in halides, and a like calculation of neutral oxygen vacancies was 0.8 eV off."}}, "run_times": {"this_property": ["Our DFT code, r²SCAN single point (20 atoms, 24 k-points): 11 s on 4 vCPUs (Intel Xeon).", "Our DFT code, HSE06 single point (20 atoms, 32 k-points): 57 s on 32 vCPUs (Intel Xeon).", "Our DFT code, r²SCAN single point with band energies (20 atoms, 48 k-points, bands at 4 k-points): 18 s on 4 vCPUs (Intel Xeon).", "Our DFT code, r²SCAN DFPT Γ-point phonons, permittivity and Born charges with their ground state (20 atoms, 72 k-points, further k-points of its own for the field's response): 2.7 min on 16 vCPUs (AMD EPYC).", "pydefect, finite-size charge corrections, 14 runs: 2 to 5 s each on 4 vCPUs, summing to 42 s.", "Its runs, timed or not, include those on the perfect crystal, and any on an element, but not those behind its hull of competing phases."]}}